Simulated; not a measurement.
{"formula": "Rh2VSn", "space_group": "I4/mmm", "property": "relaxed structure and ground state", "method": {"name": "B3LYP", "program": "dft", "in_general": "The crystal is relaxed with density functional theory in a plane-wave PAW code, using B3LYP, a hybrid functional that was fitted to molecules, with a fifth of exact exchange, with spin. DFT starts from a learned potential's guess (PET-MAD or PET-OMat) where that lies near the starting structure, and from the starting structure too where the guess goes far. A few collinear magnetic orders are tried wherever a moment survives, and the relaxation keeps the starting symmetry unless such an order lowers it. All this is at 0 K, for perfectly ordered crystals, without zero-point energy, spin–orbit coupling, a Hubbard U or long-range dispersion forces. Here r²SCAN relaxes each crystal first and searches its magnetic orders. B3LYP then relaxes it again on a coarser k-mesh, and its energy is corrected to the usual mesh by the change that r²SCAN shows between the two. In HSE06, where we tested it, that leaves an error of about 2 meV per atom in an insulator, and up to 20 in a metal. Where both functionals give a crystal no moments and a gap of over 0.15 eV, and r²SCAN shows that the coarser mesh displaces its structure, that is corrected in the same way.", "caveats": ["In a magnetic alloy or element, B3LYP has several states of the d orbitals, and one of lower symmetry may lie below this one. In our tests in HSE06 one did in four of eight such metals, by 0.04 to 0.21 eV per atom. Opposed spins can themselves lower the symmetry and reach such a state, so the difference between the two orders may be off by as much."]}, "notes": ["In a magnetic alloy or element, B3LYP has several states of the d orbitals, and one of lower symmetry may lie below this one. In our tests in HSE06 one did in four of eight such metals, by 0.04 to 0.21 eV per atom. Opposed spins can themselves lower the symmetry and reach such a state, so the difference between the two orders may be off by as much.", "B3LYP began from r²SCAN's result, and ran on a coarser k-mesh. Its energy is corrected to the usual mesh by the change that r²SCAN shows between the two, which in a metal leaves it uncertain by 5 to 20 meV per atom."], "values": {"volume_Å3_per_atom": 15.9, "density_g_per_cm3": 9.8, "band_gap_eV": 0.0, "magnetic_order": "antiferromagnetic", "net_spin_moment_μB_per_formula_unit": 0.0, "largest_atomic_spin_moment_μB": 2.05}, "structure": {"cell": {"a": 4.246, "c": 7.057}, "sites": [["Rh", "4d", 0, 0.5, 0.25], ["V", "2a", 0, 0, 0], ["Sn", "2b", 0, 0, 0.5]], "relaxed_in": "B3LYP", "starting_structure": "a measured one from the Crystallography Open Database", "before_relaxation": {"space_group": "I4/mmm", "cell": {"a": 4.062, "c": 7.291}, "sites": [["Rh", "4d", 0, 0.5, 0.25], ["V", "2a", 0, 0, 0], ["Sn", "2b", 0, 0, 0.5]]}}, "measured": ["Measured at an unlisted temperature: a = 4.062 Å and c = 7.291 Å (Suits, Solid State Communications 18, 423, 1976; COD 1522974). The relaxed volume is 5.8% larger."], "notes_on_the_results": {"notes": ["Relaxed Rh₂VSn: space group I4/mmm, 4 atoms in the primitive cell, 15.90 Å³ per atom, 9.80 g/cm³", "Neighbours: Rh has 4 V at 2.76 Å, 4 Sn at 2.76 Å and 4 Rh at 3.00 Å [cuboctahedron]. V has 8 Rh at 2.76 Å and 4 Sn at 3.00 Å [cuboctahedron]. Sn has 8 Rh at 2.76 Å and 4 V at 3.00 Å [cuboctahedron].", "Formation energy: −0.649 eV per atom, from fcc Rh (space group Fm-3m), bcc V (space group Im-3m) and grey Sn (space group Fd-3m).", "Magnetism: undecided, since B3LYP can't rank its best parallel and opposed orders. The results here are for the one that is antiferromagnetic, with no net moment. Spins are opposed in all of the V–V pairs at 4.25 Å and in half at 4.63 Å. The spins form (111) layers 1.4 Å apart, two up and two down. The moments within atomic spheres, whose radii are about 0.4 of each atom's shortest bond and so grow with it, are V ±2.05 μB. r²SCAN searched the magnetic orders from nine collinear starts, and its best with opposed spins was then relaxed in B3LYP, as were parallel spins. In B3LYP it lies 27 meV per V below them, give or take 80 on these k-meshes, which is too little to rank them. The order that can't be ranked against this one has a net moment. In r²SCAN itself, the best order with opposed spins lies 7.0 meV per V below parallel spins.", "r²SCAN had relaxed the crystal to 15.23 Å³ per atom.", "Band gap (B3LYP): none, so it is a metal."]}, "run_times": {"this_calculation": ["r²SCAN single point, 13 runs: from 6 s (4 atoms, 147 k-points, spin-polarised) to 21 s (16 atoms, 144 k-points, spin-polarised, light settings) on 4 vCPUs, summing to 2.6 min.", "r²SCAN single point, 6 runs (spin-polarised): from 7 s (16 atoms, 144 k-points, light settings) to 50 s (8 atoms, 1,728 k-points) on 16 vCPUs, summing to 2.4 min.", "r²SCAN relaxation (4 atoms, 600 k-points, spin-polarised, 5 steps): 12 s on 4 vCPUs (AMD EPYC).", "r²SCAN relaxation, 4 runs (spin-polarised): from 16 s (4 atoms, 3,456 k-points, 5 steps) to 57 s (8 atoms, 1,728 k-points, 4 steps) on 16 vCPUs, summing to 2.4 min.", "B3LYP single point, 2 runs (16 atoms, 128 k-points, spin-polarised): 7.5 to 10 min each on 32 vCPUs (AMD EPYC).", "B3LYP single point, 2 runs (4 atoms, 8×8×8 k-mesh, spin-polarised): 4.1 to 4.2 min each on 16 vCPUs (Intel Xeon).", "B3LYP relaxation (16 atoms, 128 k-points, spin-polarised, 5 steps): 70 min on 32 vCPUs (Intel Xeon).", "B3LYP relaxation (4 atoms, 8×8×8 k-mesh, spin-polarised, 5 steps): 5.2 min on 16 vCPUs (AMD EPYC).", "Together these used 52 vCPU-hours."]}}